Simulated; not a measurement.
{"formula": "CaPt2GaGe", "space_group": "P4/nmm", "property": "plasma frequency and Fermi velocity", "method": {"name": "r²SCAN", "program": "The DFT code and BoltzTraP2 26.3.1", "known_error": "In our tests on 28 metals, its plasma frequencies missed the measured ones by 13% in the median and were mostly too high, most of all in the magnets Fe and FeSn, at 1.7 and 2.6 times the measured."}, "notes": ["BoltzTraP2 interpolated the bands from 276 irreducible k-points. The sums over the Fermi surface are at 300 K, without spin–orbit coupling. The plasma frequency is Drude's, unscreened. All electrons are taken to have one mean free path λ, which isn't calculated. Correlations that make electrons heavier are left out."], "structure": {"origin_choice": 2, "cell": {"a": 4.22, "c": 10.488}, "sites": [["Ca", "2c", 0.25, 0.25, 0.254], ["Pt", "2a", 0.75, 0.25, 0], ["Pt", "2c", 0.25, 0.25, 0.6289], ["Ga", "2c", 0.25, 0.25, 0.8658], ["Ge", "2b", 0.75, 0.25, 0.5]], "relaxed_in": "r²SCAN", "starting_structure": "a calculated one from the Open Quantum Materials Database"}, "values": {"plasma_frequency_eV": 4.14, "rms_fermi_velocity_1e5_m_per_s": 5.55, "resistivity_times_mean_free_path_1e-16_ohm_m2": 17.1, "lowest_plasma_frequency_eV": 2.96, "highest_plasma_frequency_eV": 4.62, "resistivity_times_mean_free_path_along_best_axis_1e-16_ohm_m2": 13.7, "resistivity_times_mean_free_path_along_worst_axis_1e-16_ohm_m2": 34.2}, "ground_state": {"method": "r²SCAN", "program": "dft", "energy_above_hull_meV_per_atom": 32, "magnetic_order": "none"}, "notes_on_the_results": {"notes": ["The plasma frequency is 4.62 eV in the ab plane and 2.96 along c, with a root mean square of 4.14. On their own k-mesh, these sums have 0.40 states per eV and atom at the Fermi level.", "The resistivity times λ is 13.7 × 10⁻¹⁶ Ω m² in the ab plane and 34.2 along c, with a harmonic mean of 17.1.", "The remaining notes are on the crystal's structure and ground state.", "The crystal lies 32 meV per atom above another structure of this formula, one from OQMD in space group P4/nmm too but with its atoms arranged differently."]}, "run_times": {"this_property": ["r²SCAN single point with band energies (10 atoms, 256 k-points, bands at 50 k-points): 24 s on 4 vCPUs (Intel Xeon).", "r²SCAN single point with band energies, 4 runs (10 atoms, 256 k-points): from 6 s (bands at 126 k-points) to 15 s (bands at 276 k-points) on 16 vCPUs, summing to 48 s.", "BoltzTraP2, band interpolation and Boltzmann transport, 3 runs (10 atoms, 8 bands): from 5 s (50 irreducible k-points) to 7 s (276 irreducible k-points) on 4 vCPUs (AMD EPYC), summing to 19 s.", "Together these used 16 vCPU-minutes."]}}